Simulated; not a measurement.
{"formula": "RbH", "space_group": "Fm-3m", "property": "point defect", "of": {"defect": "interstitial Li"}, "method": {"name": "r²SCAN+rVV10 supercell at one k-point, searched from several starting structures in PBEsol, corrected for its size, and set against HSE06's band edges", "program": "VASP 6.6.1, with our DFT code for the band edges and the permittivity, and pydefect 0.10.1 for the correction"}, "notes": ["Charges from +1 to −1 were calculated, in a supercell of 54 atoms whose images lie 12.6 Å apart. There, at one mean-value k-point, away from Γ, VASP relaxed four defect structures with PBEsol, and then, with r²SCAN+rVV10, the best at each charge that the defect held. A relaxation stops, often at its first step in the second functional, once it is predicted to gain under 4 meV more in the first or 8 meV in the second, and that gain is counted. One that runs out of steps may have up to 50 meV left. The size correction (after Kumagai and Oba) uses a static permittivity of 7.2.", "Only its likeliest places were calculated, so a lower one may have been missed. Only the nearest neighbours are listed, so longer bonds may be left out. HSE06 often makes so wide a gap too narrow, by a few tenths of an eV or, in the widest, by over 2 eV, so levels may lie further from one edge or both than is given, and one just inside the true gap may be missed. The edges' error also passes into the formation energies of charged states, and of those with a shallow or localised carrier.", "The remaining notes are on the crystal's structure and ground state.", "The gap in r²SCAN+rVV10 is typically 20 to 30% too narrow, by our tests."], "caution": "The crystal's structure or ground state is in some doubt; see the notes after the results.", "values": {"host_band_gap_eV": 3.9, "stable_charges": [1, 0], "transition_levels": [{"charges": "+1/0", "above_valence_band_eV": 3.77, "below_conduction_band_eV": 0.13, "kind": "shallow donor"}], "formation_energy_with_fermi_level_at_valence_band_top_eV": {"+1": -1.82, "0": 1.95}, "formation_energy_with_fermi_level_in_mid_gap_eV": 0.13, "growth_for_these_energies": {"chemical_potentials_from_elements_at_0_K_eV": {"Li": -0.4}, "in_equilibrium_with": ["elemental Rb", "solid LiH from the Materials Project"]}}, "structure": {"cell": {"a": 5.948}, "sites": [["Rb", "4a", 0, 0, 0], ["H", "4b", 0.5, 0.5, 0.5]], "relaxed_in": "r²SCAN+rVV10", "starting_structure": "a measured one, of the deuterated compound, from the Crystallography Open Database"}, "ground_state": {"method": "r²SCAN+rVV10", "program": "our DFT code", "energy_above_hull_meV_per_atom": 0, "magnetic_order": "none"}, "notes_on_the_results": {"notes": ["Aligned by the mean electrostatic potential, HSE06's valence-band top lies 0.43 eV below r²SCAN+rVV10's, and its conduction-band bottom 0.26 eV above r²SCAN+rVV10's, whose gap is 3.22 eV with the supercell's settings. Unless it is said below, a deep level stays put while those edges move, so its depth changes by that edge's shift.", "The level (+1/0) is shallow: no deeper state of its electron was found by a search that began in PBEsol, and a hydrogen-like model with a calculated band mass of 0.48 free-electron masses binds it by roughly 0.13 eV.", "At a charge of +1, it has 4 H at 1.99 Å.", "By these energies the crystal can't form from H₂ at 1000 K and 1 bar (−0.71 eV for H), so the growth that needs the least of that gas is taken, whether or not it is the best. From its element at 0 K, whatever else that would form, it costs 0.40 eV less.", "With the Fermi level less than 1.82 eV above the valence-band top its energy is below zero, so it would form until it had pushed the Fermi level back.", "The remaining notes are on the crystal's structure and ground state.", "Learned potentials relaxed some other structures of this formula and put them higher, and DFT didn't calculate them, so one may still be lower."], "on_the_method": {"known_error": "This sort of defect wasn't checked systematically, but donors' levels deeper than 0.1 eV were 0.4 eV from measured ones on average, and anion vacancies' 0.6 eV; formation energies were 0.5 eV off for Schottky and Frenkel pairs, nearly all in halides, and a like calculation of neutral oxygen vacancies was 0.8 eV off."}}, "run_times": {"this_property": ["Our DFT code, r²SCAN single point, 2 runs (2 atoms): 3 s (6×6×6 k-mesh) and 4 s (9×9×9 k-mesh) on 4 vCPUs (AMD EPYC).", "Our DFT code, r²SCAN single point with band energies, 2 runs (2 atoms, 6×6×6 k-mesh): 4 s (bands at 47 k-points) and 4 s (bands at 3 k-points) on 4 vCPUs.", "Our DFT code, HSE06 single point with band energies (2 atoms, 5×5×5 k-mesh, bands at 1 k-point): 5 s on 16 vCPUs (AMD EPYC).", "Our DFT code, r²SCAN single point with band energies (2 atoms, 7×7×7 k-mesh, bands at 4 k-points): 4 s on 4 vCPUs (AMD EPYC).", "Our DFT code, r²SCAN DFPT Γ-point phonons, permittivity and Born charges with their ground state (2 atoms, 6×6×6 k-mesh, further k-points of its own for the field's response): 8 s on 4 vCPUs (AMD EPYC).", "pydefect, finite-size charge corrections, 4 runs: 2 to 3 s each on 4 vCPUs (AMD EPYC), summing to 9 s.", "Its runs, timed or not, include those on the perfect crystal, and any on an element, but not those behind its hull of competing phases."]}}